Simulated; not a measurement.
{"formula": "Rb2LiDyBr6", "space_group": "Fm-3m", "property": "band gap under pressure", "method": {"name": "r²SCAN+rVV10, from cells of slightly less and more volume with the shape and atoms relaxed, at 0 K", "program": "our DFT code", "known_error": "In our tests of r²SCAN on nine mostly stiff crystals without moments, the gap's dE/d ln V was on average 1.0 eV from the measured one and its dE/dP 7 meV per GPa, though a soft crystal's error per GPa can be many times that; none of those tests used our PAW files with 4f in the core."}, "notes": ["With 4f held in the core, the band edges are those of the other electrons, and the real crystal may have a 4f level between them.", "The remaining notes are on the crystal's structure and ground state.", "Dy is calculated as trivalent, with its 4f electrons held in the core, so their moment and levels are left out. Its PAW file is pslibrary's, regenerated with an added f projector that was set by agreement with VASP.", "The gap in r²SCAN+rVV10 is usually too narrow, but the 4f levels that are left out, above all Pr's and Tb's, can really lie inside a wide gap, and make the real one narrower still."], "caution": "Some of these results are doubtful; see the notes after them.", "values": {"gap_slope_with_pressure_meV_per_GPa": -39.7, "gap_slope_with_log_volume_eV": 0.91, "least_direct_gap_slope_with_log_volume_eV": 0.91, "hydrostatic_bulk_modulus_GPa": 22.8}, "structure": {"cell": {"a": 10.848}, "sites": [["Rb", "8c", 0.25, 0.25, 0.25], ["Li", "4a", 0, 0, 0], ["Dy", "4b", 0.5, 0.5, 0.5], ["Br", "24e", 0.246, 0, 0]], "relaxed_in": "r²SCAN+rVV10", "starting_structure": "a calculated one from the Materials Project"}, "ground_state": {"method": "r²SCAN+rVV10", "program": "our DFT code", "energy_above_hull_meV_per_atom": 11, "band_gap_eV": 4.65, "magnetic_order_without_4f_moments": "none"}, "notes_on_the_results": {"notes": ["With 2% less and more volume (steps of 0.02 in ln V), and the shape and atoms relaxed, the pressure changes by +0.48 and −0.43 GPa, which is a bulk modulus of 22.8 GPa.", "The r²SCAN+rVV10 gap changes by −19 meV when squeezed and by +17 meV when stretched, so dE/d ln V is 0.91 eV and dE/dP is −39.7 meV per GPa.", "The gap stays direct, so the least direct gap has nearly the same slope.", "A slope of under 1 eV in the volume is within the method's error, so even its sign is unsure."]}, "run_times": {"this_property": ["Our DFT code, r²SCAN+rVV10 relaxation in a fixed cell, 3 runs (10 atoms, 5×5×5 k-mesh): from 7 s (1 step) to 9 s (3 steps) on 16 vCPUs (AMD EPYC), summing to 24 s.", "Our DFT code, r²SCAN+rVV10 single point with band energies, 3 runs (10 atoms, 3×3×3 k-mesh, bands at 8 k-points): 6 to 8 s each on 4 vCPUs (AMD EPYC), summing to 21 s.", "Together these used 7.8 vCPU-minutes."]}}